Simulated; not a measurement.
{"formula": "Cs2ZrAg2Po4", "space_group": "C222", "property": "Bader charges", "method": {"name": "r²SCAN+rVV10, with Bader's analysis of the density", "program": "our DFT code", "known_error": "In our tests on over 100 crystals, our DFT code's and VASP's mean charges of an element differed by 0.01 e in the median, and by about 0.3 e at most, in perchlorates, where our DFT code's match a calculation with all the electrons."}, "notes": ["A Bader charge is not an oxidation state: in a salt it's usually smaller, and in an alloy it also counts how the atoms share the space.", "Our own script averages the atoms' charges, and gives any maximum of the density on a bond between two like atoms of a non-metal or metalloid to those atoms.", "The values leave out spin–orbit coupling.", "The remaining notes are on the crystal's structure and ground state.", "Nearly all the compounds of Po from which the hull is built are copies of like elements' compounds, so a missing competing phase is likelier than usual.", "Without spin–orbit coupling, the gap in r²SCAN+rVV10 of a compound of Pb, Bi or Po can be far wider than the real one, as it is in PbTe and Bi₂Te₃.", "With spin–orbit coupling a gap in r²SCAN+rVV10 is usually too narrow, so it needn't be nearer the real one than the gap without."], "structure": {"cell": {"a": 6.678, "b": 15.437, "c": 6.672}, "sites": [["Cs", "4k", 0.25, 0.25, 0.742], ["Zr", "2a", 0, 0, 0], ["Ag", "2b", 0, 0.5, 0], ["Ag", "2d", 0, 0, 0.5], ["Po", "8l", 0.2449, 0.1082, 0.2437]], "relaxed_in": "r²SCAN+rVV10", "starting_structure": "a calculated one, made by putting other elements into a structure from the Materials Project or the Crystallography Open Database, with its cell estimated from like compounds, by learned potentials and a fit to DFT's volumes"}, "values": {"mean_charges_e": {"Cs": 0.76, "Zr": 1.59, "Ag": -0.05, "Po": -0.75}, "mean_basin_volumes_Å3": {"Cs": 39.6, "Zr": 18.0, "Ag": 26.0, "Po": 48.7}}, "ground_state": {"method": "r²SCAN+rVV10", "program": "our DFT code", "energy_above_hull_meV_per_atom": 0, "magnetic_order": "none"}, "run_times": {"this_property": ["Our DFT code, r²SCAN+rVV10 single point with Bader charges (9 atoms, 120 k-points): 1.7 min on 4 vCPUs (Intel Xeon)."]}}